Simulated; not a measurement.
{"material": "amorphous SiO₂/largely crystalline HfO₂ with an oxide layer of 50% Ba and 50% Rb", "family": "dipole layers between amorphous silica and largely crystalline hafnia", "design": {"dopant": "Ba", "codopant": "Rb", "share": 50}, "added_cations_1e14_per_cm2": {"Ba": 3.63, "Rb": 3.63}, "method": "Learned potentials made this structure. NEP89 quenched the two films, and PET-MAD relaxed them, and then, with every mass set to 25 u, melted the middle of the stack at 5000 K, held it at 3200 K for 4.5 ps, cooled it to 1400 K in 9 ps and then to 100 K, and relaxed it. r²SCAN at 500 eV (PAW, Γ point, dipole correction) then relaxed it for up to 12 steps, towards 0.12 eV/Å. Atoms tagged 0 stayed where the potentials put them, and those tagged 2 moved as one body. The undoped stacks' and crystalline oxides' values were calculated beforehand in the DFT code, with the same PAW files. A threshold shift is the vacuum step of a blank, which is the same stack with a layer of HfO₂, less this stack's.", "check_against_measurements": "This method missed its check: for six elements, differences between mean shifts were 0.32 V off, where 0.25 was allowed and predicting no change gives 0.44. That supports a large change's direction, and not its size. The other quantities are unchecked. No measured shift was compared for Ba. No measured shift was compared for Rb.", "limits": "There is no silicon channel, gate metal or fixed charge, and the layer was put at the interface by hand. The potentials have no explicit long-range electrostatics. PET-MAD's energies favour large dipoles more than r²SCAN's do, so it probably exaggerates differences between layers. The slab's free faces can set its gap. The melt's height is fixed by an assumed volume for each oxide, which the added thickness mostly repeats.", "note": "This is one small glass. Its step scatters from glass to glass by 0.6 to 1.2 V, depending on the layer, so only the mean of many is a prediction. A state's shares are as the DFT code divides it among the atoms, and another division would give other shares.", "zero_of_the_shifts": "The blank only adds HfO₂ to HfO₂, which should shift nothing, yet its vacuum step lies 0.26 ± 0.05 V from that of the stack with no layer, for an unknown cause. So the zero of these shifts is unsure by about that much, and those from the blank were mostly more negative than the measured ones.", "threshold_shift_of_all_cells_V": {"mean": -1.64, "standard_error": 0.106, "cells": 126, "mean_from_the_stack_with_no_layer": -1.378}, "r2SCAN": {"vacuum_step_hafnia_less_silica_eV": -0.329, "slab_gap_eV": 3.571, "highest_filled_state_shares": {"Si": 0.0, "O": 0.95, "Hf": 0.04, "Ba": 0.0, "Rb": 0.0}, "lowest_empty_state_shares": {"Si": 0.04, "O": 0.5, "Hf": 0.05, "Ba": 0.17, "Rb": 0.24}, "threshold_shift_V": -1.764, "largest_force_left_eV_per_angstrom": 0.095, "dopants": {"Ba": {"effective_coordination_number": 5.0, "oxygen_bond_angstrom": 2.682, "share_of_its_oxygens_on_Si": 0.56, "share_of_its_oxygens_on_Hf": 0.5}, "Rb": {"effective_coordination_number": 4.87, "oxygen_bond_angstrom": 2.826, "share_of_its_oxygens_on_Si": 0.48, "share_of_its_oxygens_on_Hf": 0.57}}, "Si_O_Si_bridges": 46, "oxygens_on_one_Si": 5, "O_O_bonds": 0}, "structure_from_the_learned_potentials": {"cell_angstrom": [10.5, 10.5, 30.0], "elements": "Si O Si Si Si O O O O Si O O Si O O O O O Si O O Si O O Si Si O Si O Si O O O O Si O O Si O Si O O O Si Si O Si Si Si O Si O O O Si O O O O O O O O Si O O O O O Si O O O Hf Hf Hf Hf Hf Hf O Hf O Hf O O O O O Hf Hf O O O O Hf O O O Hf O O O O O Hf O O O O Hf Hf Hf Hf O O O O O O O O Hf O Hf O O O Hf O O O O Hf O O O O Hf O Hf O O Hf O O Ba Rb O O O O Rb Ba Rb O Ba Ba Rb", "tags": "11110110001110111110001100100110001001000111100100111100011001000011011112122121111121212221122221111212121121221211221111211221112211222222122211111111111111", "positions_angstrom": [[9.081, 8.369, 12.083], [8.703, 9.917, 12.218], [6.459, 7.625, 13.351], [2.176, 7.078, 9.708], [8.864, 7.868, 6.632], [10.204, 1.562, 12.456], [1.252, 5.751, 10.019], [5.533, 2.681, 6.97], [7.373, 4.471, 6.33], [2.384, 2.802, 9.185], [5.822, 8.893, 12.544], [9.481, 4.315, 10.576], [5.077, 4.974, 12.129], [10.433, 10.126, 8.861], [4.158, 9.793, 10.637], [8.902, 1.209, 10.132], [9.014, 7.95, 10.53], [3.228, 1.601, 9.88], [7.767, 7.451, 9.619], [9.747, 3.645, 5.681], [7.304, 3.575, 8.774], [9.928, 2.061, 6.061], [5.566, 6.325, 12.894], [0.024, 7.998, 12.693], [4.35, 5.27, 9.09], [6.373, 3.944, 7.48], [2.172, 7.886, 11.114], [0.784, 9.171, 7.848], [3.167, 4.187, 8.97], [2.161, 5.06, 13.395], [0.937, 4.608, 12.371], [6.188, 0.344, 5.951], [8.029, 0.079, 7.796], [1.421, 7.861, 8.534], [0.592, 4.494, 10.775], [2.064, 2.247, 7.722], [4.922, 0.519, 8.304], [5.974, 2.136, 12.655], [10.311, 8.581, 6.711], [8.949, 4.845, 6.462], [3.718, 6.763, 9.169], [2.16, 6.7, 13.487], [8.022, 7.432, 12.913], [8.484, 4.581, 9.302], [4.757, 0.76, 9.985], [1.906, 10.106, 7.165], [2.13, 1.106, 6.589], [8.88, 1.009, 11.771], [5.07, 1.144, 6.803], [5.334, 5.141, 7.821], [5.695, 9.261, 10.943], [6.354, 0.103, 10.349], [4.977, 1.788, 11.415], [7.646, 5.86, 9.782], [7.746, 10.481, 6.191], [3.649, 1.097, 6.005], [9.071, 6.394, 5.957], [5.072, 5.037, 10.531], [6.07, 3.822, 12.662], [9.815, 1.931, 7.69], [0.899, 1.515, 5.59], [5.373, 1.776, 14.103], [9.45, 4.824, 8.019], [9.256, 0.728, 8.629], [8.181, 7.773, 8.117], [7.981, 8.925, 5.751], [3.576, 4.614, 12.685], [7.546, 1.747, 12.406], [8.751, 1.072, 5.473], [1.657, 8.038, 12.647], [6.339, 7.993, 10.147], [1.186, 3.092, 10.22], [8.712, 3.673, 20.807], [7.051, 9.137, 24.097], [6.985, 6.592, 16.645], [8.801, 6.553, 22.998], [5.299, 1.301, 22.996], [3.679, 4.755, 20.335], [5.299, 6.55, 23.0], [5.314, 1.013, 20.922], [7.053, 4.883, 20.375], [5.073, 6.891, 17.187], [7.004, 10.066, 20.393], [1.803, 0.993, 20.801], [1.798, 10.432, 24.467], [7.113, 4.917, 15.764], [0.054, 5.144, 22.519], [10.455, 8.862, 18.714], [0.05, 9.14, 24.098], [1.799, 6.551, 23.003], [0.046, 10.393, 22.514], [3.59, 8.853, 18.516], [1.813, 9.015, 20.446], [3.548, 10.388, 22.512], [0.05, 3.887, 24.1], [7.051, 2.414, 22.708], [1.797, 2.738, 24.524], [7.1, 6.177, 18.755], [8.715, 2.276, 19.285], [6.968, 8.672, 18.775], [8.752, 6.26, 20.793], [8.801, 7.988, 24.525], [10.034, 3.749, 18.616], [5.299, 10.43, 24.469], [8.826, 7.605, 19.15], [0.051, 7.67, 22.708], [7.041, 0.969, 18.894], [4.029, 0.963, 18.694], [8.798, 10.43, 24.473], [5.134, 7.536, 19.165], [8.801, 1.302, 22.998], [3.55, 9.137, 24.096], [0.066, 10.269, 20.302], [1.8, 7.991, 24.527], [1.604, 7.466, 16.814], [5.377, 6.234, 20.782], [7.052, 10.387, 22.512], [3.549, 7.663, 22.711], [8.782, 9.037, 20.6], [8.78, 1.033, 20.906], [3.209, 6.479, 19.46], [5.403, 2.303, 19.346], [0.049, 2.421, 22.705], [3.504, 10.272, 20.272], [8.832, 7.268, 17.032], [7.051, 7.664, 22.709], [8.797, 5.179, 24.47], [1.771, 7.798, 18.777], [5.193, 9.028, 20.584], [5.387, 3.676, 20.851], [5.3, 2.738, 24.522], [3.546, 5.136, 22.516], [10.392, 4.776, 20.349], [0.241, 6.356, 19.14], [7.047, 5.138, 22.514], [3.549, 2.414, 22.709], [5.298, 5.179, 24.472], [3.548, 3.886, 24.1], [8.801, 2.738, 24.526], [1.797, 1.303, 22.994], [7.042, 3.468, 18.814], [5.3, 7.989, 24.523], [7.05, 3.885, 24.098], [1.8, 5.18, 24.479], [1.785, 4.225, 20.523], [4.863, 3.817, 15.714], [1.825, 2.34, 18.154], [10.137, 0.962, 18.719], [2.2, 9.303, 13.436], [4.12, 3.758, 18.596], [6.386, 7.824, 14.946], [10.19, 9.502, 16.029], [2.232, 1.151, 12.329], [6.096, 10.373, 16.604], [2.043, 4.415, 14.837], [0.123, 5.398, 16.666], [3.542, 8.112, 15.536], [8.726, 4.137, 13.419]]}, "structure_after_r2SCAN": {"cell_angstrom": [10.5, 10.5, 30.0], "elements": "Si O Si Si Si O O O O Si O O Si O O O O O Si O O Si O O Si Si O Si O Si O O O O Si O O Si O Si O O O Si Si O Si Si Si O Si O O O Si O O O O O O O O Si O O O O O Si O O O Hf Hf Hf Hf Hf Hf O Hf O Hf O O O O O Hf Hf O O O O Hf O O O Hf O O O O O Hf O O O O Hf Hf Hf Hf O O O O O O O O Hf O Hf O O O Hf O O O O Hf O O O O Hf O Hf O O Hf O O Ba Rb O O O O Rb Ba Rb O Ba Ba Rb", "tags": "11110110001110111110001100100110001001000111100100111100011001000011011112122121111121212221122221111212121121221211221111211221112211222222122211111111111111", "positions_angstrom": [[9.086, 8.37, 12.061], [8.783, 9.927, 12.291], [6.425, 7.623, 13.234], [2.174, 7.067, 9.696], [8.864, 7.868, 6.632], [10.21, 1.616, 12.446], [1.231, 5.749, 9.97], [5.533, 2.681, 6.97], [7.373, 4.471, 6.33], [2.384, 2.802, 9.185], [5.812, 8.908, 12.453], [9.474, 4.294, 10.551], [5.093, 4.961, 12.053], [10.433, 10.126, 8.861], [4.14, 9.837, 10.618], [8.896, 1.188, 10.138], [8.956, 8.054, 10.493], [3.184, 1.575, 9.872], [7.738, 7.466, 9.607], [9.747, 3.645, 5.681], [7.304, 3.575, 8.774], [9.928, 2.061, 6.061], [5.542, 6.332, 12.786], [0.015, 7.894, 12.63], [4.35, 5.27, 9.09], [6.373, 3.944, 7.48], [2.188, 7.874, 11.094], [0.784, 9.171, 7.848], [3.167, 4.187, 8.97], [2.194, 5.031, 13.286], [0.913, 4.629, 12.32], [6.188, 0.344, 5.951], [8.029, 0.079, 7.796], [1.421, 7.861, 8.534], [0.58, 4.493, 10.736], [2.064, 2.247, 7.722], [4.922, 0.519, 8.304], [5.955, 2.147, 12.505], [10.311, 8.581, 6.711], [8.949, 4.845, 6.462], [3.718, 6.763, 9.169], [2.187, 6.66, 13.429], [7.997, 7.428, 12.835], [8.479, 4.586, 9.297], [4.762, 0.783, 9.947], [1.906, 10.106, 7.165], [2.13, 1.106, 6.589], [8.903, 1.013, 11.781], [5.07, 1.144, 6.803], [5.334, 5.141, 7.821], [5.663, 9.253, 10.862], [6.362, 0.072, 10.301], [5.093, 1.942, 11.145], [7.676, 5.876, 9.798], [7.746, 10.481, 6.191], [3.649, 1.097, 6.005], [9.071, 6.394, 5.957], [5.156, 5.027, 10.461], [6.077, 3.812, 12.593], [9.815, 1.931, 7.69], [0.899, 1.515, 5.59], [5.182, 1.669, 13.82], [9.45, 4.824, 8.019], [9.256, 0.728, 8.629], [8.181, 7.773, 8.117], [7.981, 8.925, 5.751], [3.561, 4.613, 12.488], [7.536, 1.697, 12.419], [8.751, 1.072, 5.473], [1.651, 7.998, 12.624], [6.276, 7.967, 10.068], [1.171, 3.091, 10.192], [8.575, 3.261, 20.252], [6.934, 8.755, 23.552], [6.942, 6.476, 16.289], [8.684, 6.171, 22.453], [5.182, 0.919, 22.45], [3.548, 4.336, 19.838], [5.182, 6.168, 22.454], [5.202, 0.62, 20.362], [6.936, 4.472, 19.841], [4.939, 6.453, 16.746], [6.873, 9.679, 19.84], [1.671, 0.634, 20.239], [1.681, 10.05, 23.921], [7.106, 4.878, 15.314], [-0.063, 4.762, 21.973], [10.371, 8.495, 18.295], [-0.067, 8.758, 23.552], [1.682, 6.169, 22.457], [-0.071, 10.012, 21.968], [3.476, 8.469, 18.097], [1.709, 8.643, 20.005], [3.431, 10.007, 21.966], [-0.067, 3.506, 23.554], [6.934, 2.032, 22.162], [1.68, 2.356, 23.978], [7.072, 5.794, 18.273], [8.581, 1.895, 18.715], [6.832, 8.255, 18.248], [8.657, 5.847, 20.293], [8.684, 7.607, 23.98], [9.892, 3.393, 18.061], [5.182, 10.048, 23.923], [8.756, 7.233, 18.717], [-0.066, 7.288, 22.162], [6.918, 0.569, 18.313], [3.852, 0.583, 18.162], [8.681, 10.048, 23.927], [5.005, 7.152, 18.721], [8.684, 0.92, 22.452], [3.433, 8.755, 23.551], [-0.05, 9.931, 19.784], [1.682, 7.609, 23.981], [1.555, 7.228, 16.401], [5.272, 5.815, 20.256], [6.935, 10.005, 21.967], [3.432, 7.282, 22.165], [8.639, 8.665, 20.111], [8.668, 0.658, 20.338], [3.089, 6.077, 19.006], [5.272, 1.88, 18.778], [-0.068, 2.04, 22.159], [3.378, 9.896, 19.767], [8.829, 7.037, 16.607], [6.934, 7.282, 22.163], [8.68, 4.798, 23.924], [1.654, 7.409, 18.366], [5.088, 8.635, 20.107], [5.277, 3.257, 20.287], [5.183, 2.356, 23.976], [3.429, 4.755, 21.971], [10.267, 4.358, 19.826], [0.149, 5.977, 18.68], [6.93, 4.756, 21.968], [3.432, 2.033, 22.163], [5.181, 4.797, 23.926], [3.431, 3.504, 23.554], [8.684, 2.356, 23.98], [1.68, 0.921, 22.449], [6.892, 3.082, 18.208], [5.183, 7.607, 23.977], [6.933, 3.504, 23.552], [1.682, 4.799, 23.933], [1.658, 3.798, 19.974], [4.727, 3.914, 15.662], [1.686, 2.001, 17.556], [9.996, 0.582, 18.13], [2.129, 9.301, 13.389], [3.982, 3.384, 18.073], [6.332, 7.898, 14.804], [10.222, 9.231, 15.701], [2.291, 1.185, 12.357], [6.812, 10.6, 15.504], [2.119, 4.261, 14.663], [0.022, 5.154, 16.201], [3.591, 8.285, 15.502], [8.702, 4.168, 13.263]]}, "run_times": ["melt and quench of 2 cells with the learned potential PET-MAD, 64 runs (158 atoms): 2,030 to 7,822 s each on 4 vCPUs (AMD EPYC, Intel Xeon).", "r²SCAN relaxation, 126 runs (158 atoms): 132 to 1,208 s each on 16 vCPUs (AMD EPYC, Intel Xeon).", "HSE06 single point, 4 runs (158 atoms): 403 to 913 s each on 16 vCPUs (AMD EPYC, Intel Xeon)."]}